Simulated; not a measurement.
{"formula": "Ba6AuZn2N", "space_group": "P2_1/c", "property": "relaxed structure and formation energy", "method": {"name": "r²SCAN", "program": "dft", "known_error": "On alloys and other crystals with few anions or none in our tests, it missed measured formation enthalpies by 0.05 eV per atom and volumes by 1.5% on average. Its competing phases and elements may have used any of our builds. Put on one zero, their energies agreed within 0.13 meV per atom in nine of ten, but about one magnetic run in fifty ended in another state."}, "notes": ["A learned potential took the relaxation's first steps, and DFT finished it. No distortion of lower symmetry was looked for, except any that an order of spins or orbitals brings, so the crystal may be unstable against one.", "The values with spin–orbit coupling rest on a further run, with no atom moved and the spins started along c. All the others leave it out.", "The hull is built from a list of measured and predicted phases of these elements, in the same method. Most of those were relaxed by a learned potential and then loosely by DFT, which in a few left the potential's cell as it was.", "In our tests the cohesive energies of 22 transition metals missed by 0.4 eV per atom on average, and a compound carries its elements' errors in proportion.", "The states at the Fermi level are averaged over about 0.1 eV.", "A label such as Ba1 counts that element's sites, in the structure's order.", "The formation energy is relative to bcc Ba, fcc Au, hcp Zn and N₂ molecules.", "Our list of phases has no other structure of this formula, so none was compared."], "caution": "Some of these results are doubtful; see the notes after them.", "values": {"formation_energy_eV_per_atom": -0.365, "energy_above_hull_meV_per_atom": 57, "cohesive_energy_eV_per_atom": 2.7, "band_gap_eV": 0.0, "states_at_fermi_level_per_eV_per_atom": 0.56, "unenhanced_sommerfeld_coefficient_mJ_per_K2_per_mol_of_atoms": 1.32, "density_g_per_cm3": 5.04, "volume_Å3_per_atom": 38.4, "magnetic_order": "antiferromagnetic", "kind_of_order_is_decided_in_this_method": true, "net_moment_μB_per_formula_unit": 0.0, "formation_energy_with_spin_orbit_eV_per_atom": -0.36, "band_gap_with_spin_orbit_eV": 0.0, "states_at_fermi_level_with_spin_orbit_per_eV_per_atom": 0.58, "dimensions_of_bonding": 3, "is_polar": false, "nearest_neighbours_Å": {"Ba–N": 2.74, "Ba–Au": 3.26, "Ba–Zn": 3.45}, "neighbours": {"Ba1": "1 N at 2.79 Å, 1 Au at 3.30 Å, 3 Zn (1 at 3.45, 1 at 3.58 and 1 at 4.03 Å) and 4 Ba at 3.88 to 4.01 Å", "Ba2": "1 N at 2.81 Å, 1 Au at 3.27 Å, 3 Zn (1 at 3.58, 1 at 3.68 and 1 at 4.01 Å) and 4 Ba at 3.91 to 4.01 Å", "Ba3": "1 N at 2.74 Å, 1 Au at 3.26 Å and 2 Zn at 3.50 Å", "Au": "6 Ba (2 at 3.26, 2 at 3.27 and 2 at 3.30 Å) [octahedron]", "Zn": "8 Ba at 3.45 to 4.03 Å", "N": "6 Ba (2 at 2.74, 2 at 2.79 and 2 at 2.81 Å) [NBa₆ octahedron]"}, "lowest_mixture_of_other_formulas": [{"formula": "Ba2Au", "space_group": "Fd-3m", "share_of_atoms": 0.3, "formation_energy_eV_per_atom": -0.562, "structure_is_from": "Alexandria"}, {"formula": "Ba2N", "space_group": "R-3m", "share_of_atoms": 0.3, "formation_energy_eV_per_atom": -0.59, "structure_is_from": "the Materials Project"}, {"formula": "Ba2Zn3", "space_group": "Immm", "share_of_atoms": 0.25, "formation_energy_eV_per_atom": -0.215, "structure_is_from": "Alexandria"}, {"formula": "Ba2Zn", "space_group": "I4/mmm", "share_of_atoms": 0.15, "formation_energy_eV_per_atom": -0.149, "structure_is_from": "the Materials Project"}], "energy_above_that_mixture_meV_per_atom": 57}, "structure": {"cell": {"a": 7.894, "b": 8.504, "c": 13.764, "beta": 123.78}, "sites": [["Ba", "4e", 0.1575, 0.1741, 0.4444], ["Ba", "4e", 0.282, 0.7169, 0.4469], ["Ba", "4e", 0.3834, 0.0256, 0.2726], ["Au", "2a", 0, 0, 0], ["Zn", "4e", 0.212, 0.0878, 0.7487], ["N", "2d", 0.5, 0, 0.5]], "relaxed_in": "r²SCAN", "before_relaxation": {"source": "a calculated one from the Alexandria database", "space_group": "P2_1/c", "cell": {"a": 7.954, "b": 8.554, "c": 13.85, "beta": 123.46}, "sites": [["Ba", "4e", 0.1512, 0.1703, 0.4435], ["Ba", "4e", 0.2888, 0.7109, 0.4477], ["Ba", "4e", 0.3845, 0.0265, 0.2716], ["Au", "2a", 0, 0, 0], ["Zn", "4e", 0.21, 0.0944, 0.7495], ["N", "2d", 0.5, 0, 0.5]]}}, "notes_on_the_results": {"notes": ["Only some starts reach its moments, and DFT often gives such a metal moments that the real one lacks, so this one's may not be real."]}, "run_times": {"relaxation_and_ground_state": ["The learned potential PET-MAD, first guess at the structure, which DFT may not use (20 atoms): 10 s on 4 vCPUs (Intel Xeon).", "r²SCAN single point, 18 runs: from 11 s (20 atoms, 54 k-points, light settings) to 7.6 min (40 atoms, 3×3×3 k-mesh, spin-polarised, light settings) on 16 vCPUs, summing to 41 min.", "r²SCAN relaxation, 5 runs (20 atoms): from 27 s (60 k-points, 5 steps) to 3.9 min (120 k-points, spin-polarised, 4 steps) on 16 vCPUs (AMD EPYC), summing to 9.2 min.", "r²SCAN single point with band energies (20 atoms, 120 k-points, bands at 124 k-points, spin-polarised): 3.7 min on 16 vCPUs (AMD EPYC).", "r²SCAN single point with density of states (20 atoms, 30 k-points, 240-point k-mesh for the density of states, spin-polarised): 2.0 min on 16 vCPUs (Intel Xeon).", "r²SCAN+SOC single point with density of states (20 atoms, 30 k-points, 240-point k-mesh for the density of states): 6.9 min on 16 vCPUs (AMD EPYC).", "Together these used 17 vCPU-hours."]}}